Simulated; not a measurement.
{"material": "amorphous SiO₂/largely crystalline HfO₂ with an oxide layer of 75% Ti and 25% Pm", "family": "dipole layers between amorphous silica and largely crystalline hafnia", "design": {"dopant": "Ti", "codopant": "Pm", "share": 25}, "added_cations_1e14_per_cm2": {"Pm": 1.81, "Ti": 5.44}, "method": "Learned potentials made this structure. NEP89 quenched the two films, and PET-MAD relaxed them, and then, with every mass set to 25 u, melted the middle of the stack at 5000 K, held it at 3200 K for 4.5 ps, cooled it to 1400 K in 9 ps and then to 100 K, and relaxed it. r²SCAN in our DFT code at 500 eV (PAW, Γ point, dipole correction) then relaxed it for up to 12 steps, towards 0.12 eV/Å. Atoms tagged 0 stayed where the potentials put them, and those tagged 2 moved as one body. The undoped stacks' and crystalline oxides' values were calculated beforehand in our DFT code, with the same PAW files. A threshold shift is the vacuum step of a blank, which is the same stack with a layer of HfO₂, less this stack's. The learned potential is poor for open 4f shells, so it melted La in place of Pm, and only the DFT relaxation tells the two apart. There Pm is trivalent, with its 4f electrons held in the core, so their levels are left out of the gap.", "check_against_measurements": "This method missed its check: for six elements, differences between mean shifts were 0.32 V off, where 0.25 was allowed and predicting no change gives 0.44. That supports a large change's direction, and not its size. The other quantities are unchecked. No measured shift was compared for Pm. Measured with Ti alone, in other stacks: about +0.25 V for 1 nm of its oxide (Maeng et al., Applied Physics Letters 96, 082905, 2010).", "limits": "There is no silicon channel, gate metal or fixed charge, and the layer was put at the interface by hand. The potentials have no explicit long-range electrostatics. PET-MAD's energies favour large dipoles more than r²SCAN's do, so it probably exaggerates differences between layers. The slab's free faces can set its gap. The melt's height is fixed by an assumed volume for each oxide, which the added thickness mostly repeats.", "note": "This is one small glass. Its step scatters from glass to glass by 0.6 to 1.2 V, depending on the layer, so only the mean of many is a prediction. A state's shares are as our DFT code divides it among the atoms, and another division would give other shares.", "caution": "Some of these results are doubtful; see the notes after them.", "zero_of_the_shifts": "The blank only adds HfO₂ to HfO₂, which should shift nothing, yet its vacuum step lies 0.26 ± 0.05 V from that of the stack with no layer, for an unknown cause. So the zero of these shifts is unsure by about that much, and those from the blank were mostly more negative than the measured ones. This layer's mean shift is negative from the blank and positive from the stack with no layer, so the calculation doesn't show which way it moves a threshold.", "threshold_shift_of_all_cells_V": {"mean": -0.133, "standard_error": 0.073, "cells": 127, "mean_from_the_stack_with_no_layer": 0.135}, "r2SCAN": {"vacuum_step_hafnia_less_silica_eV": -1.381, "slab_gap_eV": 3.384, "highest_filled_state_shares": {"Si": 0.01, "O": 0.94, "Hf": 0.04, "Ti": 0.02, "Pm": 0.0}, "lowest_empty_state_shares": {"Si": 0.0, "O": 0.22, "Hf": 0.03, "Ti": 0.74, "Pm": 0.0}, "threshold_shift_V": 0.008, "largest_force_left_eV_per_angstrom": 0.109, "dopants": {"Pm": {"effective_coordination_number": 5.75, "oxygen_bond_angstrom": 2.425, "share_of_its_oxygens_on_Si": 0.33, "share_of_its_oxygens_on_Hf": 0.42}, "Ti": {"effective_coordination_number": 4.41, "oxygen_bond_angstrom": 1.874, "share_of_its_oxygens_on_Si": 0.33, "share_of_its_oxygens_on_Hf": 0.58}}, "Si_O_Si_bridges": 43, "oxygens_on_one_Si": 10, "O_O_bonds": 0}, "structure_from_the_learned_potentials": {"cell_angstrom": [10.5, 10.5, 29.0], "elements": "Si Si Si O Si O Si O O O O Si Si Si Si O O Si O Si Si O O Si O Si O O Si O O Si O Si O Si Si O Si Si Si O O O O O O O O Si O O O O Si O O O O O O O O O O O O O O O O O O Hf Hf O O O O O O O O O Hf O O O O O O O O Hf O O O Hf O Hf O O Hf O Hf Hf Hf O O O Hf O O Hf Hf O O Hf O O Hf Hf O O O Hf Hf O O Hf Hf O Hf O O O O Hf Hf O O Hf O O O O O Ti Pm O O Ti Ti O O Pm O O Ti O O O Ti O Ti O O", "tags": "10111100011101110101110110100110100001000111000001010100100100000101011121111211211122212221211122121122112222222211222211212111121121211212122111111111111111111111111", "positions_angstrom": [[4.411, 7.477, 13.434], [4.583, 10.281, 6.156], [4.504, 6.143, 10.566], [9.392, 0.07, 12.201], [10.064, 0.144, 10.724], [8.094, 3.913, 10.17], [7.96, 3.932, 8.542], [3.571, 0.845, 5.398], [2.392, 4.998, 7.66], [0.765, 1.207, 10.874], [5.716, 6.839, 9.716], [8.383, 7.121, 12.0], [2.43, 1.911, 5.915], [2.343, 1.381, 11.071], [4.446, 3.08, 10.438], [3.063, 0.583, 9.855], [4.439, 0.126, 7.759], [9.962, 5.237, 13.54], [9.932, 1.533, 7.414], [7.996, 4.247, 11.748], [5.99, 2.063, 12.83], [4.285, 6.581, 12.095], [4.771, 2.489, 8.937], [2.725, 9.889, 13.278], [4.924, 4.58, 10.609], [3.667, 1.329, 8.56], [3.152, 6.35, 9.739], [2.744, 3.464, 5.487], [8.448, 7.494, 6.713], [7.686, 8.444, 12.603], [2.828, 0.801, 12.498], [3.612, 7.319, 6.443], [10.098, 6.981, 18.206], [7.721, 10.218, 5.974], [0.664, 5.128, 5.794], [2.115, 6.365, 8.492], [6.062, 6.389, 8.182], [5.237, 2.103, 11.418], [2.249, 4.91, 6.035], [8.604, 1.15, 8.268], [9.87, 1.815, 5.81], [9.5, 4.21, 12.362], [0.019, 9.237, 10.022], [8.949, 7.253, 10.502], [9.361, 3.34, 5.473], [0.924, 1.578, 5.346], [7.606, 2.42, 8.083], [9.434, 7.773, 7.991], [8.337, 8.736, 5.672], [10.068, 7.763, 9.458], [4.711, 6.505, 7.321], [2.974, 1.774, 16.279], [7.852, 10.403, 7.587], [5.794, 7.26, 14.166], [9.651, 4.77, 6.217], [9.295, 4.494, 7.789], [0.737, 6.655, 9.294], [6.132, 10.405, 5.629], [3.072, 6.178, 5.387], [9.583, 6.77, 13.067], [4.128, 8.732, 5.857], [7.008, 7.414, 7.407], [8.808, 6.131, 5.882], [6.715, 4.896, 8.171], [2.352, 7.602, 7.453], [2.855, 2.916, 10.841], [8.712, 0.802, 5.231], [3.197, 7.155, 14.596], [2.51, 1.845, 7.542], [8.936, 0.836, 9.795], [7.438, 5.776, 11.994], [1.058, 5.07, 13.664], [8.719, 1.705, 23.696], [3.351, 6.863, 19.606], [8.723, 0.09, 19.599], [4.528, 5.128, 20.093], [2.4, 7.373, 17.805], [8.688, 3.456, 21.741], [2.21, 1.418, 19.383], [9.47, 3.71, 17.812], [1.034, 8.691, 23.769], [4.706, 8.522, 20.025], [5.941, 2.207, 16.549], [1.974, 5.265, 19.579], [4.843, 5.193, 22.225], [8.722, 8.697, 23.705], [8.686, 10.444, 21.749], [9.96, 8.754, 20.095], [5.963, 3.446, 21.929], [3.473, 1.697, 23.708], [8.691, 6.955, 21.74], [10.201, 10.347, 18.064], [0.718, 6.949, 21.94], [3.111, 3.442, 19.547], [6.434, 5.05, 16.389], [9.584, 5.163, 20.028], [3.474, 8.688, 23.696], [7.432, 6.946, 23.322], [1.584, 3.304, 18.038], [10.098, 5.201, 22.227], [7.158, 3.226, 12.705], [4.436, 3.56, 17.999], [7.427, 3.451, 23.322], [3.439, 6.926, 21.748], [8.673, 7.135, 19.644], [3.47, 10.351, 19.621], [10.099, 8.696, 22.238], [3.433, 10.45, 21.751], [3.434, 3.437, 21.742], [3.472, 5.184, 23.702], [10.099, 1.698, 22.234], [1.032, 1.699, 23.764], [1.029, 5.199, 23.76], [7.43, 10.448, 23.33], [5.981, 8.49, 18.275], [0.885, 8.507, 16.159], [0.711, 3.448, 21.943], [2.183, 10.444, 23.339], [6.283, 8.694, 23.753], [0.712, 10.446, 21.956], [8.654, 3.272, 19.661], [3.136, 8.564, 16.279], [6.278, 5.197, 23.751], [2.648, 10.028, 14.907], [8.719, 5.205, 23.692], [0.483, 5.031, 18.155], [5.952, 1.864, 18.572], [7.506, 8.917, 19.615], [2.454, 10.011, 17.718], [2.182, 6.94, 23.332], [0.827, 8.631, 18.413], [4.549, 1.829, 20.1], [4.842, 1.698, 22.231], [7.352, 1.595, 20.034], [6.28, 1.704, 23.754], [9.918, 1.732, 20.099], [9.182, 9.182, 14.745], [4.85, 8.692, 22.229], [1.429, 1.352, 17.44], [5.958, 10.447, 21.945], [5.031, 8.697, 16.494], [2.183, 3.444, 23.33], [5.964, 6.943, 21.931], [6.904, 3.8, 18.814], [6.641, 0.586, 12.869], [7.703, 8.979, 16.929], [1.226, 9.28, 13.086], [5.776, 5.147, 18.056], [7.583, 7.066, 15.399], [1.12, 5.483, 16.336], [4.013, 8.98, 12.929], [4.347, 2.775, 15.777], [8.731, 10.433, 16.42], [0.173, 0.694, 15.787], [8.008, 1.099, 17.723], [7.988, 3.169, 15.943], [5.208, 10.466, 18.473], [7.173, 6.592, 18.463], [2.23, 5.498, 14.987], [5.05, 2.385, 14.091], [4.769, 6.716, 18.116], [2.16, 8.703, 19.935], [8.098, 10.138, 13.34], [3.554, 4.383, 15.298], [0.519, 9.611, 14.823], [8.078, 0.891, 15.006], [9.03, 5.034, 14.862]]}, "structure_after_r2SCAN": {"cell_angstrom": [10.5, 10.5, 29.0], "elements": "Si Si Si O Si O Si O O O O Si Si Si Si O O Si O Si Si O O Si O Si O O Si O O Si O Si O Si Si O Si Si Si O O O O O O O O Si O O O O Si O O O O O O O O O O O O O O O O O O Hf Hf O O O O O O O O O Hf O O O O O O O O Hf O O O Hf O Hf O O Hf O Hf Hf Hf O O O Hf O O Hf Hf O O Hf O O Hf Hf O O O Hf Hf O O Hf Hf O Hf O O O O Hf Hf O O Hf O O O O O Ti Pm O O Ti Ti O O Pm O O Ti O O O Ti O Ti O O", "tags": "10111100011101110101110110100110100001000111000001010100100100000101011121111211211122212221211122121122112222222211222211212111121121211212122111111111111111111111111", "positions_angstrom": [[4.664, 7.287, 13.412], [4.583, 10.281, 6.156], [4.525, 6.081, 10.538], [9.579, -0.161, 12.126], [10.196, 0.14, 10.658], [8.168, 3.892, 10.148], [7.96, 3.932, 8.542], [3.571, 0.845, 5.398], [2.392, 4.998, 7.66], [0.883, 1.188, 10.979], [5.723, 6.829, 9.715], [8.59, 7.085, 12.066], [2.43, 1.911, 5.915], [2.476, 1.303, 11.135], [4.574, 3.02, 10.472], [3.089, 0.554, 9.84], [4.439, 0.126, 7.759], [10.228, 5.086, 13.487], [9.932, 1.533, 7.414], [8.194, 4.211, 11.722], [6.251, 2.003, 12.772], [4.302, 6.462, 12.077], [4.771, 2.489, 8.937], [3.089, 9.731, 13.251], [4.999, 4.539, 10.575], [3.667, 1.329, 8.56], [3.165, 6.307, 9.729], [2.744, 3.464, 5.487], [8.448, 7.494, 6.713], [7.875, 8.296, 12.876], [3.094, 0.642, 12.469], [3.612, 7.319, 6.443], [10.573, 6.784, 18.18], [7.721, 10.218, 5.974], [0.664, 5.128, 5.794], [2.115, 6.365, 8.492], [6.062, 6.389, 8.182], [5.503, 2.062, 11.351], [2.249, 4.91, 6.035], [8.604, 1.15, 8.268], [9.87, 1.815, 5.81], [9.733, 4.162, 12.242], [0.18, 9.301, 9.851], [9.081, 7.422, 10.583], [9.361, 3.34, 5.473], [0.924, 1.578, 5.346], [7.606, 2.42, 8.083], [9.434, 7.773, 7.991], [8.337, 8.736, 5.672], [10.137, 7.818, 9.425], [4.711, 6.505, 7.321], [3.394, 1.603, 16.266], [7.852, 10.403, 7.587], [6.017, 6.873, 14.095], [9.651, 4.77, 6.217], [9.295, 4.494, 7.789], [0.743, 6.651, 9.29], [6.132, 10.405, 5.629], [3.072, 6.178, 5.387], [9.793, 6.645, 13.111], [4.128, 8.732, 5.857], [7.008, 7.414, 7.407], [8.808, 6.131, 5.882], [6.715, 4.896, 8.171], [2.352, 7.602, 7.453], [3.024, 2.83, 10.99], [8.712, 0.802, 5.231], [3.462, 7.023, 14.584], [2.51, 1.845, 7.542], [9.031, 0.857, 9.787], [7.66, 5.742, 11.978], [1.324, 4.931, 13.607], [9.236, 1.514, 23.623], [3.844, 6.682, 19.533], [9.184, -0.101, 19.547], [5.059, 4.944, 20.014], [2.86, 7.198, 17.748], [9.205, 3.264, 21.669], [2.703, 1.243, 19.339], [10.003, 3.433, 17.746], [1.551, 8.5, 23.697], [5.207, 8.324, 19.948], [6.353, 2.039, 16.434], [2.48, 5.089, 19.536], [5.36, 5.002, 22.153], [9.239, 8.506, 23.633], [9.203, 10.253, 21.677], [10.445, 8.572, 20.05], [6.48, 3.255, 21.857], [3.99, 1.506, 23.635], [9.208, 6.764, 21.668], [10.602, 10.127, 18.001], [1.235, 6.758, 21.868], [3.618, 3.258, 19.483], [6.916, 4.944, 16.312], [10.076, 4.953, 19.951], [3.991, 8.497, 23.623], [7.949, 6.755, 23.249], [2.093, 3.141, 18.011], [10.616, 5.01, 22.154], [7.387, 3.189, 12.691], [4.91, 3.402, 17.917], [7.944, 3.259, 23.249], [3.956, 6.735, 21.675], [9.148, 6.948, 19.589], [3.943, 10.155, 19.549], [10.616, 8.505, 22.166], [3.95, 10.259, 21.678], [3.951, 3.246, 21.669], [3.989, 4.993, 23.629], [10.616, 1.507, 22.161], [1.549, 1.508, 23.692], [1.546, 5.008, 23.687], [7.947, 10.257, 23.257], [6.449, 8.284, 18.154], [1.285, 8.339, 16.128], [1.228, 3.257, 21.871], [2.7, 10.253, 23.267], [6.8, 8.503, 23.681], [1.229, 10.255, 21.883], [9.128, 3.066, 19.596], [3.54, 8.416, 16.23], [6.795, 5.006, 23.678], [3.021, 9.89, 14.877], [9.236, 5.014, 23.62], [0.961, 4.828, 18.139], [6.424, 1.644, 18.462], [8.003, 8.733, 19.473], [2.869, 9.847, 17.68], [2.699, 6.749, 23.26], [1.278, 8.442, 18.369], [5.057, 1.648, 20.017], [5.359, 1.507, 22.159], [7.824, 1.424, 19.969], [6.797, 1.512, 23.682], [10.409, 1.547, 20.012], [9.58, 9.068, 14.707], [5.367, 8.501, 22.156], [1.851, 1.192, 17.418], [6.475, 10.256, 21.873], [5.441, 8.513, 16.41], [2.7, 3.253, 23.258], [6.481, 6.752, 21.858], [7.462, 3.532, 18.538], [6.956, 0.549, 12.849], [8.105, 8.687, 16.769], [1.61, 9.079, 13.062], [6.249, 4.975, 17.981], [7.91, 6.893, 15.145], [1.452, 5.32, 16.285], [4.413, 8.847, 12.961], [4.725, 2.648, 15.745], [9.149, 10.217, 16.364], [0.581, 0.535, 15.763], [8.381, 0.835, 17.674], [8.388, 3.057, 16.059], [5.663, 10.254, 18.389], [7.597, 6.344, 18.536], [2.536, 5.336, 14.924], [5.274, 2.266, 14.012], [5.227, 6.525, 18.006], [2.65, 8.512, 19.883], [8.37, 10.076, 13.401], [3.875, 4.249, 15.28], [0.919, 9.449, 14.793], [8.487, 0.781, 14.999], [9.317, 4.823, 14.807]]}, "notes_on_the_results": {"known_limit": "Where our DFT code holds a lanthanide's 4f shell in the core, it uses pslibrary's PAW files with an added f projector. That projector was set by agreement with VASP, so a repeat in VASP isn't wholly independent. "}, "run_times": ["melt and quench of 2 cells with the learned potential PET-MAD, 64 runs (167 atoms): 2,032 to 8,424 s each on 4 vCPUs (AMD EPYC, Intel Xeon).", "r²SCAN relaxation in our DFT code, 128 runs (167 atoms): 123 to 1,285 s each on 16 vCPUs (AMD EPYC, Intel Xeon).", "HSE06 single point in our DFT code, 4 runs (167 atoms): 502 to 1,219 s each on 16 vCPUs (AMD EPYC, Intel Xeon)."]}